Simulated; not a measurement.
{"formula": "Na3NbO4", "space_group": "P2/c", "property": "refractive index and optical absorption", "method": {"name": "r²SCAN by independent particles, moved to HSE06's gap, without excitons, local fields, phonons or spin–orbit coupling", "program": "dft", "known_error": "In our tests on 54 crystals with direct gaps over 1.2 eV, it missed the refractive index measured below the gap by 3% on average, while Abbe numbers were about a quarter too high, and absorption near the edge was often only half the measured."}, "notes": ["The onsets share the error of HSE06's gap. In our tests on 35 oxides of early transition metals to which it gave over 4 eV, HSE06's gap was always wider than the measured one, mostly an edge of absorption, by 1.0 eV on average.", "Coordinates of k are in the reciprocal axes of the conventional cell.", "The remaining notes are on the crystal's structure and ground state.", "In a wide-gap oxide of Ti, V, Nb, Ta, Mo or W, the gap in r²SCAN is typically 0 to 15% below the measured edge of absorption, by our tests."], "caution": "The crystal's structure or ground state is in some doubt; see the notes after the results.", "values": {"refractive_index_at_long_wavelengths": 1.86, "electronic_permittivity": 3.45, "refractive_index_at_589_nm": 1.9, "refractive_index_at_589_nm_by_polarisation": {"along b": 1.88, "at 5° from a": 1.89, "nearly perpendicular to the ab plane": 1.93}, "birefringence_at_long_wavelengths": 0.043, "birefringence_at_589_nm": 0.047, "abbe_number": 32, "onset_of_direct_absorption_at_1_per_μm_eV": 5.62, "onset_above_band_gap_eV": 0.07, "onset_of_direct_absorption_at_10_per_μm_eV": 5.8, "direct_absorption_at_589_nm_per_μm": 0, "efficiency_of_an_ideal_solar_cell_0.5_μm_thick_by_direct_absorption_percent": 0.0}, "structure": {"cell": {"a": 5.739, "b": 6.539, "c": 5.437, "beta": 109.39}, "sites": [["Na", "2e", 0, 0.1179, 0.25], ["Na", "2e", 0, 0.6218, 0.25], ["Na", "2f", 0.5, 0.8769, 0.25], ["Nb", "2f", 0.5, 0.357, 0.25], ["O", "4g", 0.2763, 0.164, 0.0405], ["O", "4g", 0.3008, 0.3989, 0.4891]], "relaxed_in": "r²SCAN", "starting_structure": "a calculated one from the Open Quantum Materials Database"}, "ground_state": {"method": "r²SCAN", "program": "dft", "energy_above_hull_meV_per_atom": 8, "magnetic_order": "none"}, "notes_on_the_results": {"notes": ["Every transition is moved up by 1.11 eV, which makes the least direct gap 5.62 eV, as in HSE06. The band gap in HSE06 is 5.56 eV, and without phonons nothing is absorbed between the two.", "The transition across r²SCAN's least direct gap, at a point near k = (0.29, 0.47, −0.37), is weak: its Kane energy 2|p|²/m is 0.17 eV, as a mean over polarisations. The first transition at that point whose mean Kane energy is 1 eV or more lies 0.76 eV higher.", "Some polarisation reaches 1 per μm at 5.62 eV, and at 5.71 eV all of them do, a spread of 0.08 eV. The first polarisation lies at 53° from c and the last along b, 90° apart.", "Up to 13 eV, the mean ε₂, smoothed by 0.1 eV, has peaks of 6.4 at 6.5 eV and 4.3 at 10.1 eV.", "The remaining notes are on the crystal's structure and ground state.", "The crystal lies 8 meV per atom above another structure of this formula, a measured one (COD 1572650) in space group C2/m."]}, "run_times": {"this_property": ["HSE06 single point with band energies (16 atoms, 36 k-points, bands at 9 k-points): 18 s on 16 vCPUs (Intel Xeon).", "r²SCAN single point with independent-particle optics (16 atoms, 90 k-points, 118 bands, k·p interpolation between the k-points): 3.3 min on 4 vCPUs (Intel Xeon).", "r²SCAN single point with independent-particle optics (16 atoms, 90 k-points, 1 k-point for the optics, 39 empty bands): 51 s on 4 vCPUs (Intel Xeon).", "Together these used 21 vCPU-minutes."]}}